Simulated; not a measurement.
{"formula": "CsAuSe", "space_group": "Cmcm", "property": "Raman spectrum", "method": {"name": "harmonic modes at Γ, from force constants by displacements in r²SCAN+rVV10, and Born charges and Raman tensors by perturbation theory in r²SCAN, with Placzek's formula for a powder's areas at 532 nm and 300 K, off resonance", "program": "The DFT code, with our own scripts for the modes, their symmetries and their areas", "known_error": "In our tests on 40 insulators, half of 110 measured Raman lines were met within 1.4%, and nine in ten within 7%; the line of largest area was the one that is measured strongest in 8 of 10 crystals (whose spectra we took from memory), and no efficiency was set against a measured one."}, "notes": ["Strongest means of largest area. Widths aren't calculated, and a narrow line may stand taller.", "Only a few kinds of bond are examined in naming a mode's motion, so it may also stretch others.", "Wavevectors q are in the reciprocal axes of the conventional cell. After ≡ comes the shortest equivalent one.", "The values leave out spin–orbit coupling.", "The remaining notes are on the crystal's structure and ground state.", "The gap in r²SCAN+rVV10 is typically 20 to 30% too narrow, by our tests.", "With spin–orbit coupling a gap in r²SCAN+rVV10 is usually too narrow, so it needn't be nearer the real one than the gap without."], "caution": "Some of these results are doubtful; see the notes after them.", "values": {"lines_allowed_by_symmetry": 6, "strongest_line_cm-1": 200, "strongest_line_percent_of_area": 43, "strongest_line_efficiency_1e-9_per_cm_per_sr": 210, "total_efficiency_1e-9_per_cm_per_sr": 500, "lines": [{"frequency_cm-1": 14, "symmetry": "B1g", "area_percent_of_strongest": null, "kinetic_energy_and_motion": "Cs 59%, Se 41%"}, {"frequency_cm-1": 63, "symmetry": "Ag", "area_percent_of_strongest": 28, "kinetic_energy_and_motion": "Cs 100%"}, {"frequency_cm-1": 64, "symmetry": "B3g", "area_percent_of_strongest": 22, "kinetic_energy_and_motion": "Cs 100%"}, {"frequency_cm-1": 97, "symmetry": "B1g", "area_percent_of_strongest": 38, "kinetic_energy_and_motion": "Se 59%, Cs 41%"}, {"frequency_cm-1": 194, "symmetry": "B3g", "area_percent_of_strongest": 46, "kinetic_energy_and_motion": "Se 100%; stretches Au–Se"}, {"frequency_cm-1": 200, "symmetry": "Ag", "area_percent_of_strongest": 100, "kinetic_energy_and_motion": "Se 100%; stretches Au–Se"}], "optical_modes_by_where_symmetry_allows_them": {"Raman": "2Ag + 2B1g + 2B3g", "infrared": "3B1u + 3B2u + 2B3u", "neither Raman nor infrared": "Au"}, "mean_electronic_permittivity": 4.5}, "structure": {"cell": {"a": 7.095, "b": 8.64, "c": 6.821}, "sites": [["Cs", "4c", 0, 0.3722, 0.25], ["Au", "4a", 0, 0, 0], ["Se", "4c", 0, 0.799, 0.25]], "relaxed_in": "r²SCAN+rVV10", "starting_structure": "a measured one from the Crystallography Open Database"}, "ground_state": {"method": "r²SCAN+rVV10", "program": "dft", "energy_above_hull_meV_per_atom": 0, "magnetic_order": "none"}, "notes_on_the_results": {"notes": ["Its lines under 50 cm⁻¹ aren't counted among the strongest, in the shares or in the efficiencies. They lie close to the laser's own line, and their areas go nearly as the inverse square of an unsure frequency. As calculated, and in percent of the strongest line above 50 cm⁻¹, the area is 351 at 14 cm⁻¹.", "In the vibration at 200 cm⁻¹, with the largest move of an atom taken as 0.1 Å, the first-order changes of length include +0.07 Å for Au–Se (2.43 Å long) and −0.10 to +0.02 Å for Cs–Se (3.60 to 3.72 Å long, and changing most at 3.69).", "With a least direct gap of only 2.30 eV in r²SCAN+rVV10, the Raman strengths are rough, and in our test a gap of 1.2 eV gave ZnO the wrong strongest line. They grow fast as a gap narrows, so any error in the gap shows in them, and a laser of 2.33 eV that is near the real gap, or above it, gives other strengths, by resonance.", "The lowest frequency is too near zero to tell whether the crystal would distort, since for such a vibration a real one under 20 cm⁻¹ can't be told from an imaginary one.", "Its harmonic spectrum, by frozen waves, leaves it unsettled whether any mode is imaginary. The lowest came out at 6i cm⁻¹ at the zone-boundary point q = (1, 0, 0) ≡ (0, 1, 0).", "The remaining notes are on the crystal's structure and ground state.", "Learned potentials relaxed some other structures of this formula and put them higher, and DFT didn't calculate them, so one may still be lower."]}, "run_times": {"this_property": ["r²SCAN+rVV10 finite-difference Γ-point phonons with their ground state (6 atoms, 72 k-points): 30 s on 16 vCPUs (AMD EPYC).", "r²SCAN DFPT permittivity and Born charges with their ground state (6 atoms, 72 k-points, further k-points of its own for the field's response): 19 s on 16 vCPUs (AMD EPYC).", "r²SCAN DFPT Raman tensors and χ⁽²⁾ with their ground state (6 atoms, 4×4×4 k-mesh, 100-point k-mesh for the density and further k-points of its own for the field's response): 1.8 min on 16 vCPUs (Intel Xeon).", "Together these used 42 vCPU-minutes."]}}